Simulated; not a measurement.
{"formula": "CaTe", "space_group": "Fm-3m", "property": "relaxed structure and ground state", "method": {"name": "MS2", "program": "VASP 6.6.1", "in_general": "The crystal is relaxed with density functional theory in VASP, a plane-wave PAW code, using MS2, a meta-GGA functional, with spin. DFT starts from a learned potential's guess (PET-MAD or PET-OMat) where that lies near the starting structure, and from the starting structure too where the guess goes far. A few collinear magnetic orders are tried wherever a moment survives, and the relaxation keeps the starting symmetry unless such an order lowers it. All this is at 0 K, for perfectly ordered crystals, without zero-point energy, spin–orbit coupling, a Hubbard U or long-range dispersion forces. VASP gives the energies, forces and stresses, and our own optimiser moves the atoms and the cell, with the stress corrected for the finite cutoff. In our tests, runs on one structure settled in states up to 0.17 eV per atom apart, and volumes were up to 8% too small.", "caveats": ["Spin–orbit coupling, which is left out, may narrow this gap. In our tests on 257 tellurides, pooled over methods from PBE and r²SCAN to hybrids and G₀W₀, it took 0.2 eV off the gap in the median, and up to 0.6."]}, "structure": {"cell": {"a": 6.378}, "sites": [["Ca", "4a", 0, 0, 0], ["Te", "4b", 0.5, 0.5, 0.5]], "relaxed_in": "MS2", "starting_structure": "a measured one from the Crystallography Open Database", "before_relaxation": {"space_group": "Fm-3m", "cell": {"a": 6.345}, "sites": [["Ca", "4a", 0, 0, 0], ["Te", "4b", 0.5, 0.5, 0.5]]}}, "values": {"volume_Å3_per_atom": 32.43, "density_g_per_cm3": 4.29, "formation_energy_eV_per_atom": -1.737, "band_gap_eV": 1.9, "least_direct_gap_eV": 2.99, "magnetic_order": "none"}, "measured": ["Measured at an unlisted temperature: a = 6.345 Å (Wyckoff, Crystal Structures, volume 1, 1963; COD 9008608). The relaxed volume is 1.6% larger."], "notes_on_the_results": {"notes": ["Relaxed CaTe: space group Fm-3m, 2 atoms in the primitive cell, 32.43 Å³ per atom, 4.29 g/cm³", "Neighbours: Ca has 6 Te at 3.19 Å [CaTe₆ octahedron]. Te has 6 Ca at 3.19 Å.", "Formation energy: −1.737 eV per atom, from fcc Ca (space group Fm-3m) and trigonal Te (space group P3_121).", "Magnetism: no moments survive from a start with parallel spins.", "Band gap (MS2): 1.90 eV, indirect, from Γ to X. The least direct gap is 2.99 eV, at X. Spin–orbit coupling, which is left out, may narrow this gap. In our tests on 257 tellurides, pooled over methods from PBE and r²SCAN to hybrids and G₀W₀, it took 0.2 eV off the gap in the median, and up to 0.6."]}, "run_times": {"this_calculation": ["VASP, MS2 single point, 2 runs (2 atoms): 16 s (7×7×7 k-mesh) and 19 s (4×4×4 k-mesh, spin-polarised, light settings) on 4 vCPUs.", "The learned potential PET-OMat, finite-difference Hessian to precondition DFT's relaxation (2 atoms): 10 s on 4 vCPUs (Intel Xeon).", "VASP, MS2 relaxation (2 atoms, 4×4×4 k-mesh, 3 steps): 40 s on 4 vCPUs (AMD EPYC).", "VASP, MS2 single point with band energies (2 atoms, 5×5×5 k-mesh, bands at 91 k-points): 58 s on 4 vCPUs (Intel Xeon).", "Together these used 9.5 vCPU-minutes."]}}